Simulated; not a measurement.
{"reaction": "[Cu(C₃H₅O₃)(H₂O)₄]⁺ + e⁻ ⇌ [Cu(C₃H₅O₃)(H₂O)₂] + 2 H₂O", "what": "Reduction of Cu(II) with 1 × L-lactate, at a net charge of +1, to Cu(I), with no proton", "ligand": {"name": "L-lactate", "as_a_neutral_molecule": "C₃H₆O₃", "SMILES_without_its_movable_protons,_and_with_its_donors_numbered": "[O-:1][C@@H](C)C([O-:2])=[O:3]"}, "about": "An equilibrium in water at 25 °C and infinite dilution, of the sort that decides what wet etches, cleans and polishes dissolve and keep in solution. A complex here has one central atom, and is given in its lowest form found, with whatever number of bound waters that has. Ions and ligands are crossed to fill series, so many of these species would really precipitate, polymerise or react further, or form too slowly to be seen, and none of that is considered.", "series": ["Reduction of M(II) with 1 × L-lactate, at a net charge of +1, to M(I), with no proton", "Reduction of Cu(II) with 1 × L, at a net charge of +1, to Cu(I), with no proton", "Reduction of Cu(II) with n × L-lactate, at a net charge of +2 − n, to Cu(I), with no proton", "Reduction of Cu(II) with 1 × L-lactate, at a net charge of q, to Cu(I), with no proton"], "method": {"solvent": "There are two models of the water, both inside a continuum. The fuller one gives each solute 12 explicit outer waters, beyond any that are bound to its centre. The other has no outer waters. The continuum has no hydrogen bonds, and hydrates small or highly charged ions too weakly, so without outer waters a reaction that neutralises charge is often too favourable by many powers of ten.", "structures": "The learned potential OrbMol-v2, with a cheap continuum and corrections from DFT, searched the number of bound waters, the donors, the protons' places, the shape and the conformation. The lowest forms were then relaxed in B3LYP-D4 by PySCF, in C-PCM water with SMD's radii, with def2-SVP on H to F, def2-TZVP on heavier atoms (less the main groups' f functions), and diffuse functions on N, chalcogens and halogens. They were ranked by their free energy in ωB97M-V, the main method, less 8 kJ/mol for each bound water, which is our estimate of its gain from outer waters. The lowest was given outer waters, as were any close second and any likely form with one or two more bound waters, which may last only among outer ones. The lowest of those was then taken, by that method and the potential's vibrations, or by DFT's own where those were in doubt. It's used in every method. The model with no outer waters uses the form from which that cluster was begun, which needn't be its own lowest. Except under its clusters, a species is described below as it is with no outer waters.", "outer_waters": "The learned potential searched about 250 arrangements of the outer waters on that form, and B3LYP-D4 relaxed the whole of the likeliest cluster in which the solute keeps its protons and ligands. Its vibrations are from one-sided differences of DFT's forces, less the potential's estimate of their anharmonic error. A solute X has the chemical potential of X(H₂O)₁₂, less that of (H₂O)₁₂ at a twelfth of the liquid's concentration. One minimum so stands for the liquid's many arrangements. Bound waters may come off as it relaxes, which leaves more than 12 outer ones, and those further ones are subtracted at water's own chemical potential. The solute's conformation isn't searched again among the waters, so it may keep an inner hydrogen bond that they would really open. A free ligand, or an ion with only water's ligands, usually has the mean of two or three independent searches. Any CCSD(T) value with outer waters is ωB97M-V's, plus what CCSD(T) changes in the reaction without them, in which each proton is for this counted as H₃O⁺ less H₂O. There is none if a species has another form among the waters.", "free_energies": "All methods share the terms for nuclear motion: a rigid rotor with B3LYP-D4's unscaled harmonic vibrations, from differences of its forces, with Grimme's free-rotor entropy for modes under about 100 cm⁻¹. Small imaginary wavenumbers, which waters' nearly free turns often give, count as real. The terms include the spin's multiplicity and the symmetry number, which for a complex and its clusters is that of its donors on the nearest ideal polyhedron, halved if it's chiral and its ligand isn't. A linear complex has the whole molecule's, if that is larger. Other forms, conformers and orbital degeneracy aren't counted. Solutes are at 1 mol/L, and water is the pure liquid.", "energies": "Final energies are single points by PySCF, in the def2-TZVPD basis with density fitting, in SMD's continuum of water at 25 °C, with SMD18's radii for Br and I and at least 2 Å for each metal. Elements past Kr have def2's scalar-relativistic core potentials, and there is no other relativity, no spin–orbit coupling and no counterpoise correction. The second continuum is C-PCM, with 1.2 times the van der Waals radii (1.32 Å for H, and at least 2.4 Å for metals) and no surface tensions. The values in a vacuum are on the same structures. There most ions with two or more negative charges don't bind their last electrons, which only the basis holds in. Open shells are unrestricted. Several fillings of the centre's open shell were tried where its levels lie close.", "water": "With outer waters, a water molecule's chemical potential is the step from (H₂O)₁₂ to (H₂O)₁₃, by the means of about 16 searches of each. Without them, it's that of one molecule in the continuum, at 55.34 mol/L.", "protons": "With outer waters, the proton's chemical potential is calculated, as the step from (H₂O)₁₂ to H⁺(H₂O)₁₂. Without them it isn't calculated: its hydration free energy is −1112.5 kJ/mol, which Tissandier and colleagues derived from measurements (as given by Kelly, Cramer and Truhlar, J. Phys. Chem. B 111, 408).", "electrons": "The electron is at the standard hydrogen electrode, with H₂ gas at 1 bar calculated in the same method.", "properties": "Charges, spins and Wiberg's bond orders are of ωB97M-V's orbitals in SMD, in intrinsic atomic orbitals that are built on the free atoms' Hartree–Fock orbitals. The frontier levels are that calculation's too, where the lowest empty one is often a diffuse state, and the dipole is about the centre of mass.", "tests": "Of 464 species that were searched again with twice the starts, 13 came out over 14 kJ/mol lower with outer waters, which is 2.5 powers of ten in a constant, and 13 as much higher. The largest fall was 25 kJ/mol. Of 925 searches of outer waters on ions that had several, 1 ended over 25 kJ/mol above their middle one, or the lower of two. Such a stray is left out, but wouldn't be noticed in a complex with a ligand, which nearly always has only one. In 189 reactions with no outer waters, ωB97M-V/def2-QZVPPD was 2.9 kJ/mol from the main method on average (4.2% of their free energies' mean size). In 189 reactions with no outer waters, ωB97M-V by Psi4 was 0.9 kJ/mol from the main method on average (1.3% of their free energies' mean size).", "runs": "The runs below include those on rival forms, whose warnings needn't apply to the forms that are used."}, "results": [{"model": "with 12 outer waters", "equation": "[Cu(C₃H₅O₃)(H₂O)₄]⁺ + e⁻ ⇌ [Cu(C₃H₅O₃)(H₂O)₂] + 2 H₂O", "known_error": "Against 76 potentials that were measured, or follow from measured constants, ωB97M-V's values with 12 outer waters were 0.20 V off on average (34% of their mean size), with a mean error of +0.12. The other methods' average misses were: PBE0-D3(BJ) 0.19, r²SCAN-D4 0.31, CCSD(T) 0.08 (on 12). Between like-charged cases that differ only in the ion or the ligand, the 104 changes were off by 35% of their measured mean size, and 96% of the 83 of 0.2 V or more had the right sign. Within one oxidation state, the 46 changes were off by 14% of their measured mean size, and 100% of the 35 of 0.2 V or more had the right sign. The check of ωB97M-V, whose marks were 0.3 V, 50% and 85%, was passed. For the 4 with this case's charges, the mean error was +0.19. For the 12 with this ion, the mean error was −0.09, with a standard deviation of 0.09. Too few have this ligand to give an error for those.", "scatter": "Independent searches of one solute's outer waters scatter by about 6 kJ/mol, which here is a standard deviation of about 0.08 in the value.", "standard potential against the hydrogen electrode, in V": {"ωB97M-V": 0.19, "PBE0-D3(BJ)": 0.32, "r²SCAN-D4": 0.06}, "agreement": "The 3 methods agree in sign, and span 0.26, or 137% of ωB97M-V's value. They share the structures and the model of the water, whose errors aren't in that spread."}, {"model": "with no outer waters", "equation": "[Cu(C₃H₅O₃)(H₂O)₄]⁺ + e⁻ ⇌ [Cu(C₃H₅O₃)(H₂O)₂] + 2 H₂O", "known_error": "Against 76 potentials that were measured, or follow from measured constants, ωB97M-V's values with no outer waters were 0.47 V off on average (83% of their mean size), with a mean error of +0.43. The other methods' average misses were: PBE0-D3(BJ) 0.36, r²SCAN-D4 0.27, LC-ωPBE-D3(BJ) 0.44, CCSD(T) 0.29 (on 12). Between like-charged cases that differ only in the ion or the ligand, the 104 changes were off by 29% of their measured mean size, and 99% of the 83 of 0.2 V or more had the right sign. Within one oxidation state, the 46 changes were off by 18% of their measured mean size, and 100% of the 35 of 0.2 V or more had the right sign. The check of ωB97M-V, whose marks were 0.3 V, 50% and 85%, was missed. For the 4 with this case's charges, the mean error was +0.48. For the 12 with this ion, the mean error was +0.38, with a standard deviation of 0.18. Too few have this ligand to give an error for those.", "standard potential against the hydrogen electrode, in V": {"ωB97M-V": 0.54, "PBE0-D3(BJ)": 0.39, "r²SCAN-D4": 0.17, "LC-ωPBE-D3(BJ)": 0.6}, "agreement": "The 4 methods agree in sign, and span 0.43, or 80% of ωB97M-V's value. They share the structures and the model of the water, whose errors aren't in that spread.", "in_another_continuum": {"ωB97M-V in C-PCM": 0.68}}], "free_energy's_parts_kJ_per_mol, with H₂ as the reductant": {"ωB97M-V energy in a vacuum": 879.0, "ωB97M-V SMD solvation": 258.8, "the protons' cited hydration": -1112.5, "B3LYP-D4 nuclear motion, with spin and symmetry": -77.6, "total with no outer waters": -52.3, "ωB97M-V change to the model with outer waters": 33.8, "total with 12 outer waters": -18.5}, "species": [{"species": "[Cu(C₃H₅O₃)(H₂O)₄]⁺", "spin": "doublet", "spins_tried": ["doublet"], "ωB97M-V_⟨S²⟩": 0.751, "coordination_number": 6, "shape": "octahedral", "opposite_each_other": ["H₂O and H₂O", "H₂O and alcohol OH of C₃H₅O₃", "H₂O and carboxyl O of C₃H₅O₃"], "bonds_to_the_centre": [{"donor": "carboxyl O of C₃H₅O₃", "B3LYP-D4_lengths_Å": [1.936], "ωB97M-V_bond_orders": [0.26]}, {"donor": "alcohol OH of C₃H₅O₃", "B3LYP-D4_lengths_Å": [2.036], "ωB97M-V_bond_orders": [0.16]}, {"donor": "H₂O", "B3LYP-D4_lengths_Å": [2.02, 2.056, 2.347, 2.353], "ωB97M-V_bond_orders": [0.17, 0.15, 0.07, 0.07]}], "ωB97M-V_charges_e": {"Cu": 1.45, "C₃H₅O₃": -0.72, "H₂O, on average": 0.07}, "ωB97M-V_spin_on_the_centre": 0.79, "the_ligands'_movable_protons_are_on": {"alcohol O, bound to the centre": 1}, "most_positive_proton": {"on": "O", "ωB97M-V_charge_e": 0.44, "B3LYP-D4_bond_length_Å": 0.973}, "ωB97M-V_levels_eV": {"highest filled": -10.281, "lowest empty": -0.75}, "ωB97M-V_dipole_D": 20.07, "ωB97M-V_SMD_solvation_energy_kJ_per_mol": -417.2, "B3LYP-D4_zero_point_energy_kJ_per_mol": 476.7, "symmetry_number": 1, "searched": {"relaxations by the learned potential": 176, "constitutions ranked by DFT": 32, "forms that DFT began to relax": 9}, "other_forms": [{"form": "[Cu(C₃H₅O₃)(H₂O)₃]⁺", "spin": "doublet", "shape": "square pyramidal", "donors": {"alcohol OH of C₃H₅O₃": 1, "carboxyl O of C₃H₅O₃": 1, "H₂O": 3}, "the_ligands'_movable_protons_are_on": {"alcohol O, bound to the centre": 1}, "free_energy_above_it_with_no_outer_waters_kJ_per_mol": {"ωB97M-V": 1.4, "PBE0-D3(BJ)": -1.9, "r²SCAN-D4": 1.2, "LC-ωPBE-D3(BJ)": -4.7}}, {"form": "[Cu(C₃H₅O₃)(H₂O)₂]⁺", "spin": "doublet", "shape": "square planar", "donors": {"alcohol OH of C₃H₅O₃": 1, "carboxyl O of C₃H₅O₃": 1, "H₂O": 2}, "the_ligands'_movable_protons_are_on": {"alcohol O, bound to the centre": 1}, "free_energy_above_it_with_no_outer_waters_kJ_per_mol": {"ωB97M-V": 9.2, "PBE0-D3(BJ)": 3.3, "r²SCAN-D4": 9.0, "LC-ωPBE-D3(BJ)": -1.6}}], "B3LYP-D4_harmonic_wavenumbers_cm⁻¹": "35 56 59 73 90 90 111 118 130 141 149 153 166 170 181 200 234 254 261 274 286 297 357 360 383 390 403 417 484 489 531 559 634 681 685 766 856 927 1037 1097 1105 1226 1331 1335 1377 1409 1439 1457 1574 1578 1580 1584 1657 3043 3084 3133 3147 3734 3741 3751 3764 3765 3807 3815 3843 3843", "B3LYP-D4_atoms_Å": "Cu 0.000 0.000 0.000; O -0.418 0.674 -1.875; C -1.461 1.676 -1.897; C -2.773 1.112 -2.426; C -1.615 2.217 -0.469; O -1.036 1.563 0.479; O -2.294 3.233 -0.285; H -1.116 2.505 -2.534; H -2.620 0.704 -3.437; H -3.522 1.914 -2.488; H -3.154 0.316 -1.769; O 0.301 -0.464 1.981; O 1.079 -1.608 -0.573; O -1.854 -1.440 0.011; O 2.029 1.191 -0.032; H -0.551 0.012 -2.574; H 0.178 0.308 2.558; H 1.193 -0.796 2.177; H 1.794 -1.392 -1.196; H 0.535 -2.281 -1.018; H -1.680 -2.314 0.392; H -2.188 -1.621 -0.882; H 2.285 1.428 -0.938; H 2.796 0.714 0.321", "its_clusters_with_outer_waters": [{"hydrogen_bonds_given_to_the_outer_waters": 8, "hydrogen_bonds_taken_from_them": 4, "ωB97M-V_charge_on_them_e": 0.34, "B3LYP-D4_bonds_to_the_centre_Å": {"carboxyl O of C₃H₅O₃": [1.936], "alcohol OH of C₃H₅O₃": [2.037], "H₂O": [1.997, 2.042, 2.397, 2.514]}, "ωB97M-V_chemical_potential_less_that_with_no_outer_waters_kJ_per_mol": -22.5}], "the_first_cluster's_B3LYP-D4_atoms_Å": "Cu 0.000 0.000 0.000; O -1.008 0.929 -1.508; C -1.766 2.070 -1.086; C -3.265 1.785 -1.044; C -1.252 2.471 0.299; O -0.518 1.624 0.917; O -1.574 3.569 0.787; H -1.560 2.906 -1.775; H -3.625 1.515 -2.047; H -3.806 2.683 -0.714; H -3.483 0.959 -0.351; O 1.082 -0.488 1.662; O 0.493 -1.638 -1.030; O -1.936 -1.205 0.739; O 2.038 1.129 -0.946; H -1.439 0.446 -2.276; H 1.150 0.318 2.248; H 2.028 -0.744 1.535; H 1.330 -1.496 -1.557; H 0.695 -2.423 -0.445; H -1.584 -1.820 1.414; H -2.157 -1.767 -0.030; H 1.743 1.755 -1.624; H 2.466 0.384 -1.436; O 2.907 -1.205 -2.035; H 3.329 -1.807 -1.370; H 3.245 -1.454 -2.927; O 1.678 1.669 3.168; H 2.347 1.959 2.507; H 1.009 2.395 3.222; O 3.790 -1.801 -4.571; H 4.754 -1.893 -4.634; H 3.444 -2.641 -4.913; O -2.009 -2.530 -1.803; H -1.045 -2.377 -1.681; H -2.107 -3.471 -2.012; O 3.715 -2.803 0.025; H 2.849 -3.217 0.227; H 3.814 -2.106 0.713; O -0.315 -2.650 2.556; H -0.339 -2.861 3.502; H 0.236 -1.837 2.462; O -0.263 3.644 3.269; H -0.729 3.676 2.398; H 0.043 4.550 3.428; O 3.163 -0.260 4.513; H 2.583 -0.934 4.899; H 2.556 0.452 4.209; O 1.079 -3.750 0.503; H 0.743 -4.600 0.178; H 0.579 -3.552 1.332; O -2.140 -0.399 -3.484; H -2.192 -1.274 -3.026; H -1.529 -0.535 -4.225; O 3.827 -0.738 1.846; H 3.701 -0.701 2.823; H 3.914 0.203 1.574; O 3.541 1.929 1.144; H 3.032 1.749 0.311; H 4.197 2.606 0.925"}, {"species": "[Cu(C₃H₅O₃)(H₂O)₂]", "spin": "singlet", "coordination_number": 3, "shape": "distorted T-shaped", "opposite_each_other": ["H₂O and carboxyl O of C₃H₅O₃"], "bonds_to_the_centre": [{"donor": "carboxyl O of C₃H₅O₃", "B3LYP-D4_lengths_Å": [1.917], "ωB97M-V_bond_orders": [0.23]}, {"donor": "H₂O", "B3LYP-D4_lengths_Å": [1.966, 2.366], "ωB97M-V_bond_orders": [0.17, 0.06]}], "ωB97M-V_charges_e": {"Cu": 0.73, "C₃H₅O₃": -0.78, "H₂O, on average": 0.02}, "the_ligands'_movable_protons_are_on": {"alcohol O": 1}, "most_positive_proton": {"on": "O", "ωB97M-V_charge_e": 0.442, "B3LYP-D4_bond_length_Å": 0.972}, "ωB97M-V_levels_eV": {"highest filled": -8.655, "lowest empty": 0.58}, "ωB97M-V_dipole_D": 11.53, "ωB97M-V_SMD_solvation_energy_kJ_per_mol": -96.7, "B3LYP-D4_zero_point_energy_kJ_per_mol": 346.1, "symmetry_number": 1, "searched": {"relaxations by the learned potential": 176, "constitutions ranked by DFT": 23, "forms that DFT began to relax": 9}, "other_forms": [{"form": "[Cu(C₃H₅O₃)(H₂O)]", "spin": "singlet", "shape": "linear", "donors": {"carboxyl O of C₃H₅O₃": 1, "H₂O": 1}, "the_ligands'_movable_protons_are_on": {"alcohol O": 1}, "free_energy_above_it_with_no_outer_waters_kJ_per_mol": {"ωB97M-V": -5.4, "PBE0-D3(BJ)": -4.8, "r²SCAN-D4": -0.8, "LC-ωPBE-D3(BJ)": -8.2}}, {"form": "[Cu(C₃H₅O₃)(H₂O)]", "spin": "singlet", "shape": "T-shaped", "donors": {"alcohol OH of C₃H₅O₃": 1, "carboxyl O of C₃H₅O₃": 1, "H₂O": 1}, "the_ligands'_movable_protons_are_on": {"alcohol O, bound to the centre": 1}, "free_energy_above_it_with_no_outer_waters_kJ_per_mol": {"ωB97M-V": -1.3, "PBE0-D3(BJ)": 1.1, "r²SCAN-D4": 2.7, "LC-ωPBE-D3(BJ)": -4.5}}], "B3LYP-D4_harmonic_wavenumbers_cm⁻¹": "32 49 57 63 80 118 132 144 160 214 242 300 301 320 362 393 428 432 448 605 612 650 764 803 874 939 1034 1108 1137 1228 1335 1343 1377 1430 1442 1475 1584 1585 1604 3028 3035 3122 3138 3331 3646 3744 3808 3814", "B3LYP-D4_atoms_Å": "Cu 0.000 0.000 0.000; O -3.051 3.829 -1.959; C -3.114 2.525 -1.390; C -3.856 1.567 -2.320; C -1.699 2.029 -1.068; O -1.623 0.894 -0.494; O -0.733 2.761 -1.381; H -3.650 2.582 -0.426; H -3.982 0.585 -1.842; H -3.305 1.436 -3.265; H -4.853 1.973 -2.546; O 1.606 1.588 -0.705; O 1.275 -1.295 0.750; H -2.102 4.056 -2.004; H 0.841 2.124 -1.036; H 2.059 1.270 -1.501; H 2.147 -1.296 0.321; H 0.989 -2.224 0.763", "forms_compared_with_outer_waters": {"about": "Each is from its own search, and as DFT left it. Their free energies are by ωB97M-V and the learned potential's vibrations, and are unsure by about 10 kJ/mol. ", "forms": [{"form": "[Cu(C₃H₅O₃)(H₂O)₂]", "spin": "singlet", "shape": "T-shaped", "donors": {"carboxyl O of C₃H₅O₃": 1, "H₂O": 2}, "the_ligands'_movable_protons_are_on": {"alcohol O": 1}, "free_energy_kJ_per_mol": 0}, {"form": "[Cu(C₃H₅O₃)(H₂O)]", "spin": "singlet", "shape": "linear", "donors": {"carboxyl O of C₃H₅O₃": 1, "H₂O": 1}, "the_ligands'_movable_protons_are_on": {"alcohol O": 1}, "free_energy_kJ_per_mol": 7}]}, "its_clusters_with_outer_waters": [{"hydrogen_bonds_given_to_the_outer_waters": 4, "hydrogen_bonds_taken_from_them": 6, "ωB97M-V_charge_on_them_e": -0.02, "B3LYP-D4_bonds_to_the_centre_Å": {"carboxyl O of C₃H₅O₃": [1.946], "H₂O": [1.97, 2.252]}, "ωB97M-V_chemical_potential_less_that_with_no_outer_waters_kJ_per_mol": -13.8}], "the_first_cluster's_B3LYP-D4_atoms_Å": "Cu 0.000 0.000 0.000; O -2.032 4.078 -2.715; C -2.405 2.885 -2.026; C -3.332 2.036 -2.889; C -1.145 2.129 -1.598; O -1.326 1.042 -0.970; O -0.030 2.630 -1.884; H -2.927 3.163 -1.092; H -3.690 1.163 -2.325; H -2.810 1.687 -3.794; H -4.205 2.634 -3.191; O 2.004 0.813 -2.608; O 0.886 -1.689 0.491; H -1.055 4.107 -2.690; H 1.271 1.416 -2.356; H 1.574 -0.034 -2.877; H 1.854 -1.574 0.683; H 0.766 -2.377 -0.215; O 0.516 1.445 1.648; H 1.069 1.009 2.338; H 1.088 2.118 1.200; O 3.378 -0.998 1.196; H 4.139 -1.597 1.203; H 3.594 -0.273 0.551; O -3.152 6.313 -1.531; H -2.738 5.540 -1.981; H -3.304 6.955 -2.240; O 0.175 -3.308 -1.498; H -0.817 -3.291 -1.387; H 0.427 -4.242 -1.565; O 3.693 1.030 -0.557; H 4.579 1.215 -0.903; H 3.117 0.860 -1.355; O -2.479 -3.143 -1.136; H -2.767 -2.260 -0.777; H -2.987 -3.260 -1.954; O -2.668 -0.509 2.549; H -1.798 -0.926 2.754; H -2.480 0.455 2.478; O 0.798 -1.501 -3.475; H 1.308 -1.946 -4.168; H 0.608 -2.199 -2.804; O -3.291 -0.760 -0.131; H -3.083 -0.735 0.836; H -2.739 -0.045 -0.513; O 1.951 3.141 0.087; H 2.669 2.504 -0.121; H 1.299 3.013 -0.634; O 2.013 -0.049 3.385; H 2.637 -0.405 2.708; H 2.562 0.328 4.089; O -0.231 -1.774 3.059; H 0.080 -1.920 2.139; H 0.457 -1.174 3.412; O -2.059 2.196 2.107; H -2.411 2.345 1.215; H -1.102 1.991 1.959"}], "run_times": ["a search by a learned potential (OrbMol-v2, with a cheap continuum), with single points and forces by B3LYP-D4 in C-PCM water in PySCF, 2 runs (21 to 27 atoms): 555 to 1,296 s each on 8 vCPUs (AMD EPYC, Intel Xeon).", "relaxation of the likeliest forms by B3LYP-D4 in C-PCM water, in PySCF (27 atoms): 1,260 s on 16 vCPUs (Intel Xeon).", "a search by a learned potential (OrbMol-v2, with a cheap continuum), with single points by B3LYP-D4 in C-PCM water in PySCF (3 atoms): 18 s on 8 vCPUs (AMD EPYC).", "relaxation of the likeliest forms by B3LYP-D4 in C-PCM water, in PySCF (3 atoms): 17 s on 4 vCPUs (AMD EPYC).", "vibrations by B3LYP-D4 in C-PCM water, in PySCF, 2 runs (2 to 3 atoms): 5 to 7 s each on 4 vCPUs (AMD EPYC).", "def2-TZVPD single points in PySCF, in four functionals in SMD water, and in ωB97M-V also in C-PCM and a vacuum, 11 runs (2 to 27 atoms): 5 to 2,257 s each on 4 vCPUs (AMD EPYC, Intel Xeon).", "vibrations by B3LYP-D4 in C-PCM water, in PySCF, 7 runs (15 to 24 atoms): 138 to 874 s each on 16 vCPUs (AMD EPYC, Intel Xeon).", "a search of outer waters by a learned potential (OrbMol-v2, with a cheap continuum), 4 runs (51 to 60 atoms): 726 to 1,567 s each on 32 vCPUs (AMD EPYC).", "relaxation with outer waters by B3LYP-D4 in C-PCM water, in PySCF (60 atoms): 1,330 s on 32 vCPUs (AMD EPYC).", "vibrations with outer waters by B3LYP-D4 in C-PCM water, in PySCF, 7 runs (57 to 60 atoms): 1,707 to 2,494 s each on 32 vCPUs (AMD EPYC, Intel Xeon).", "def2-TZVPD single points in PySCF, in three functionals in SMD water, 3 runs (54 to 60 atoms): 828 to 1,811 s each on 32 vCPUs (AMD EPYC, Intel Xeon).", "relaxation of the likeliest forms by B3LYP-D4 in C-PCM water, in PySCF, 2 runs (15 to 21 atoms): 106 to 506 s each on 8 vCPUs (AMD EPYC).", "a search for forms with more bound waters by a learned potential (OrbMol-v2, with a cheap continuum), with single points by B3LYP-D4 in C-PCM water in PySCF (21 atoms): 55 s on 8 vCPUs (AMD EPYC).", "relaxation with outer waters by B3LYP-D4 in C-PCM water, in PySCF, 3 runs (51 to 57 atoms): 730 to 1,430 s each on 16 vCPUs (AMD EPYC).", "def2-TZVPD single points in PySCF, in three functionals in SMD water (51 atoms): 945 s on 16 vCPUs (Intel Xeon).", "relaxation by B3LYP-D4 in C-PCM water, in PySCF (2 atoms): 17 s on 4 vCPUs (AMD EPYC)."]}